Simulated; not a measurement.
{"formula": "Rb2Pa2NpSe6", "space_group": "C2/m", "property": "effective masses", "method": {"name": "r²SCAN+rVV10 without spin–orbit coupling or phonons, as the bare bands' conductivity masses, averaged over each edge's carriers at 300 K", "program": "The DFT code and BoltzTraP2 26.3.1"}, "notes": ["A carrier's mass is the harmonic mean over directions.", "The distance to the next band is the least at one k-point, among the states within 0.1 eV of the edge.", "The moments are held in their order, which a real crystal may have lost at 300 K. Another order, even of nearly the same energy, can halve or double a heavy mass.", "Values are capped at 50 mₑ. A heavier mass is only rough, and the interpolation's noise can make it far too light.", "In reality an actinide's 5f bands are much changed by spin–orbit coupling and by correlation, which are left out, so the figures for any edge that is made of them are only a rough guide.", "The remaining notes are on the crystal's structure and ground state.", "Few compounds of Pa have been made, so a missing competing phase is likelier than usual.", "A partly filled 5f shell has several states in r²SCAN, and a calculation can end in one that is up to 0.1 eV per atom above the lowest, with another gap and another ranking of the magnetic orders.", "The ground state's moments on protactinium and neptunium are the spins alone, without the orbital moments that spin–orbit coupling brings. The real moments on protactinium and neptunium, and their order, may be quite different, or they may vanish.", "r²SCAN puts the filled 5f levels of protactinium and neptunium too high and the empty ones too low, so the real gap may be much wider than r²SCAN's.", "The ground state's band edges weren't searched for again with spin–orbit coupling, so its gap with that may be too wide. The ground state's two gaps alone don't show whether spin–orbit coupling has inverted the bands.", "With spin–orbit coupling a gap in r²SCAN+rVV10 is usually too narrow, unless the bands are inverted, so it needn't be nearer the real one than the gap without.", "r²SCAN+rVV10 can choose the wrong magnetic order, or give one to a crystal that really has none."], "caution": "Some of these results are doubtful; see the notes after them.", "structure": {"cell": {"a": 7.38, "b": 12.67, "c": 8.395, "beta": 106.46}, "sites": [["Rb", "4g", 0, 0.1672, 0], ["Pa", "4h", 0, 0.3383, 0.5], ["Np", "2c", 0, 0, 0.5], ["Se", "4i", 0.2676, 0, 0.2978], ["Se", "8j", 0.2319, 0.1705, 0.6956]], "relaxed_in": "r²SCAN+rVV10", "starting_structure": "a calculated one from the Alexandria database"}, "values": {"electron_mass_mₑ": 1.4, "electron_masses_by_direction_mₑ": {"along b": 1.0, "at 18° from [10−1]": 1.5, "at 10° from [101]": 2.3}, "electron_density_of_states_mass_mₑ": 1.8, "effective_density_of_conduction_states_at_300_K_per_cm3": 6.2e+19, "distance_to_the_next_conduction_band_of_its_spin_eV": 0.1, "hole_mass_mₑ": 13, "hole_masses_by_direction_mₑ": {"along b": 6.3, "at 3° from a": 18, "at 3° from the normal to the ab plane": "over 50"}, "hole_density_of_states_mass_mₑ": 11, "effective_density_of_valence_states_at_300_K_per_cm3": 8.7e+20, "distance_to_the_next_valence_band_of_its_spin_eV": 0.04}, "ground_state": {"method": "r²SCAN+rVV10", "program": "dft", "energy_above_hull_meV_per_atom": 42, "magnetic_order": "antiferromagnetic", "kind_of_order_is_decided_in_this_method": false}, "notes_on_the_results": {"notes": ["Spin–orbit coupling, which is left out, takes much of r²SCAN+rVV10's gap, so the real masses may be far from these, and even several times lighter.", "Holes: 6.29 mₑ along b, 17.6 at 3° from a and 150 at 3° from the normal to the ab plane, with a harmonic mean of 13.5. Their density-of-states mass, with all bands and valleys, is 10.6 mₑ. At the edge's own wavevector, the next band of its spin lies 0.28 eV lower. Among the states within 0.1 eV of the edge, that vertical distance falls to about 0.04 eV.", "HSE06 puts a band edge in another valley, so the masses may differ from these.", "The gap of these bands, 0.18 eV, is well under HSE06's, 0.33, so their edges may be other states than the real ones, or have other shapes.", "The magnetic cell is twice as large as the crystal's primitive cell. That folds the bands, so the next band can be the same one, brought from another wavevector.", "The remaining notes are on the crystal's structure and ground state.", "The magnetic order is undecided, since the lowest states are too close to rank with confidence.", "The gap depends on the order: in r²SCAN+rVV10 and on the same k-points, another state, with a net moment of 1.0 μB per formula unit, has a gap that is 0.09 eV narrower."], "on_the_method": {"known_error": "We have no test on magnets or on bands as narrow as its holes', whose masses depend strongly on the functional, and whose real carriers often hop as small polarons."}}, "run_times": {"this_property": ["r²SCAN+rVV10 single point with band energies, 6 runs (22 atoms, 50 k-points, spin-polarised): from 2.0 min (bands at 1 k-point) to 12 min (bands at 320 k-points) on 16 vCPUs, summing to 33 min.", "BoltzTraP2, band interpolation and Boltzmann transport (22 atoms, 24 bands, 331 irreducible k-points): 7 s on 4 vCPUs (AMD EPYC).", "Together these used 8.8 vCPU-hours."]}}